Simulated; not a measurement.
{"material": "amorphous W₇₀Si₂₀P₁₀", "nominal_atomic_percent": {"P": 10.0, "Si": 20.0, "W": 70.0}, "how_its_cells_were_made": "The learned potential PET-MAD-S 1.6 cooled 6 melts of about 100 atoms (starting temperature 2900 to 3000 K) at 31 to 34 K/ps, with its pressure corrected to DFT's, to 45% of their starting temperature, and then to 300 K in a few ps. VASP, in r²SCAN at one k-point, without spin, then relaxed each glass's atoms and volume at 0 K. So fast a quench leaves more disorder than a real glass has, and the composition may really crystallise or unmix.", "cell": "Number 2 of 6. One cell's values scatter about the glass's.", "atoms_in_the_cell": {"P": 10, "Si": 20, "W": 70}, "structure": {"method": "A learned potential's quench, relaxed in r²SCAN by VASP.", "cubic_cell_side_angstrom": 11.492, "positions_angstrom": {"P": [[8.34, 5.41, 2.96], [2.67, 2.52, 5.6], [7.65, 8.94, 4.82], [3.72, 5.1, 7.23], [0.99, 0.91, 2.55], [5.52, 11.37, 6.31], [6.9, 9.16, 8.35], [0.27, 9.12, 10.47], [4.09, 9.6, 10.68], [4.09, 7.84, 1.74]], "Si": [[3.91, 7.58, 7.64], [5.7, 5.31, 9.95], [11.18, 1.93, 5.87], [10.81, 7.76, 3.48], [2.84, 9.75, 6.15], [10.99, 1.88, 10.97], [5.01, 4.57, 5.23], [2.14, 4.76, 2.3], [8.45, 11.48, 9.14], [7.4, 1.95, 4.96], [8.06, 1.29, 2.62], [6.85, 3.47, 8.19], [8.01, 4.73, 10.45], [2.31, 4.33, 10.25], [4.34, 0.22, 3.25], [0.2, 5.0, 8.84], [7.35, 10.25, 1.55], [6.18, 5.12, 1.0], [0.53, 10.54, 5.58], [0.28, 5.55, 4.2]], "W": [[4.49, 0.75, 10.45], [4.12, 10.25, 8.27], [3.48, 2.7, 2.92], [8.41, 7.98, 2.65], [2.27, 0.43, 4.51], [11.08, 4.39, 6.32], [4.45, 5.67, 2.91], [0.1, 11.04, 0.72], [7.73, 4.4, 5.88], [5.87, 1.36, 1.43], [5.82, 8.46, 3.22], [6.35, 1.05, 8.37], [10.91, 11.33, 9.66], [11.1, 2.53, 8.43], [1.71, 6.46, 7.43], [8.0, 7.48, 6.76], [0.72, 9.9, 3.17], [2.43, 4.86, 5.04], [0.74, 2.98, 3.84], [4.87, 10.25, 1.34], [4.03, 3.39, 0.43], [1.97, 1.8, 10.06], [5.55, 8.87, 6.17], [6.54, 10.39, 10.49], [10.0, 9.14, 5.42], [10.83, 5.03, 2.03], [10.55, 4.32, 10.98], [9.09, 4.92, 8.17], [3.86, 1.32, 7.46], [8.23, 3.54, 1.25], [5.97, 5.82, 7.37], [8.73, 2.13, 6.99], [3.9, 6.21, 0.06], [11.02, 8.08, 1.09], [2.44, 7.92, 9.64], [6.4, 2.77, 10.82], [2.0, 3.56, 7.76], [9.68, 10.41, 2.52], [1.14, 7.89, 5.33], [10.62, 7.01, 10.04], [9.38, 0.48, 4.61], [2.21, 9.09, 0.81], [0.72, 9.21, 7.82], [6.52, 7.9, 0.52], [1.74, 7.14, 2.71], [4.99, 1.91, 4.88], [3.3, 9.38, 3.64], [2.91, 0.61, 1.11], [9.4, 3.3, 4.04], [10.32, 11.43, 7.15], [10.39, 1.95, 1.95], [5.3, 7.8, 9.65], [9.04, 9.32, 11.28], [1.21, 2.99, 0.9], [6.69, 11.09, 4.01], [1.42, 0.43, 7.52], [7.93, 7.08, 9.54], [8.7, 0.65, 0.21], [9.5, 6.2, 4.98], [6.63, 6.45, 4.54], [6.42, 3.78, 3.28], [7.83, 10.72, 6.66], [1.16, 6.01, 0.14], [3.79, 7.17, 5.15], [10.6, 7.0, 7.38], [4.39, 3.31, 9.04], [8.81, 6.38, 0.6], [8.79, 2.46, 9.74], [9.46, 9.17, 8.49], [2.08, 10.75, 9.97]]}}, "density": {"method": "The volume that VASP's r²SCAN gave after the learned potential's quench.", "known_error": "Against 31 measured amorphous metals it was 3% high on average, and its root-mean-square error in a change was 9%.", "g_per_cm3": 15.0}, "resistivity": {"method": "Calculated by the Kubo–Greenwood formula, in r²SCAN without spin, by our plane-wave PAW DFT code, at 500 eV on a shifted 3×3×3 mesh. The formula's delta function is broadened to a half-width of 0.1 eV at 1/e of its height. The conductivity is averaged over the axes. The structure is VASP's relaxed one, with no thermal motion, so the temperature enters only by the Fermi function. Spin–orbit coupling, localisation beyond the cell, and a real sample's impurities, voids and surfaces are left out.", "known_error": "It narrowly missed our bar on 93 measured amorphous metals with under 40% of Mn, Fe and Co. It was about 10% low on average, and the root-mean-square error of the logarithm was 26% (32% among films), against 53% for one constant. By a split made afterwards, the 71 that are based on transition metals give 21% against 28%, with 83% of clearly different pairs in the right order, where our bar is 85%. All ten that measure over 300 µΩ cm came out at 0.4 to 0.7 of that. Only one of the 93 held nitrogen, and none was a boride or phosphide of an early transition metal.", "cautions": ["Some of these results are doubtful; see the notes after them."], "at_300_k_microohm_cm": 167.0, "at_other_broadenings_microohm_cm": {"0.05 eV": 174.0, "0.2 eV": 161.0, "0.4 eV": 155.0}, "notes_on_the_results": {"cautions": ["In this cell, the program found no broadening at which the conductivity is level at 300 K.", "Among the checked alloys that were calculated at 100 to 200 µΩ cm, one constant did as well as this method (22%), so a small difference from another such alloy may not be real."]}}, "density_of_states": {"method": "Our sums over the same levels, in r²SCAN without spin, by our plane-wave PAW DFT code, each broadened by exp(−x²/s²) with s = 0.15 eV, and counting both spins.", "known_error": "It wasn't checked against measurements. A measured Sommerfeld coefficient is larger than the bare one, by the electrons' coupling to vibrations and spins.", "at_the_fermi_level_per_ev_and_atom": 0.52}, "run_times": ["r²SCAN ground state and Kubo–Greenwood sums in our DFT code (100 atoms): 195 s on 16 vCPUs (AMD EPYC)."]}